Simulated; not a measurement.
{"formula": "La4RuPt", "space_group": "C2/c", "property": "Bader charges", "method": {"name": "r²SCAN, with Bader's analysis of the density", "program": "our DFT code", "known_error": "In our tests on over 100 crystals, our DFT code's and VASP's mean charges of an element differed by 0.01 e in the median, and by about 0.3 e at most, in perchlorates, where our DFT code's match a calculation with all the electrons."}, "notes": ["Sites are numbered by element in the order of the structure's list, and are given only where an element's atoms differ by 0.05 e or more.", "A Bader charge is not an oxidation state: in a salt it's usually smaller, and in an alloy it also counts how the atoms share the space.", "Our own script averages the atoms' charges, and gives any maximum of the density on a bond between two like atoms of a non-metal or metalloid to those atoms.", "Electrons between the atoms, as in an electride, count as an atom's unless the density has a maximum there.", "The values leave out spin–orbit coupling."], "structure": {"cell": {"a": 15.73, "b": 7.173, "c": 7.201, "beta": 115.11}, "sites": [["La", "8f", 0.121, 0.0455, 0.0515], ["La", "8f", 0.1288, 0.4544, 0.6517], ["Ru", "4c", 0.25, 0.25, 0], ["Pt", "4e", 0, 0.2607, 0.25]], "relaxed_in": "r²SCAN", "starting_structure": "a calculated one from the Alexandria database"}, "values": {"mean_charges_e": {"La": 1.1, "Ru": -2.13, "Pt": -2.27}, "charges_of_unlike_sites_e": {"La1": 1.05, "La2": 1.15}, "mean_basin_volumes_Å3": {"La": 27.4, "Ru": 35.8, "Pt": 38.6}}, "ground_state": {"method": "r²SCAN", "program": "our DFT code", "energy_above_hull_meV_per_atom": 38, "magnetic_order": "none"}, "run_times": {"this_property": ["Our DFT code, r²SCAN single point with Bader charges (12 atoms, 245 k-points): 13 s on 16 vCPUs (AMD EPYC)."]}}